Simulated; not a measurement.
{"material": "amorphous As₁₉Ge₁₀Se₅₀Te₂₁", "family": "selector and phase-change alloys", "design": {"base": "Se", "second": "As", "second_percent": 19, "third": "Ge", "third_percent": 10, "fourth": "Te", "fourth_percent": 21}, "nominal_atomic_percent": {"As": 19.0, "Ge": 10.0, "Se": 50.0, "Te": 21.0}, "method": "One cell of this glass, which learned potentials quenched from the melt and DFT then relaxed. One cell's values scatter about the glass's. The melts were cooled under a load, which was chosen to bring six trial glasses near their measured densities. So fast a quench leaves more disorder than a real glass has, and the composition may really crystallise or unmix. VASP then calculated the cells in r²SCAN+rVV10 at one k-point, without spin. A cell counts as relaxed if no force is over 0.15 eV/Å. A learned potential proposes how the ions follow a strain or a field, and directions in which it slides are pinned. That can leave one cell's modulus a fifth too high. The moduli are Voigt's averages, an upper bound. Neighbours are counted within 0.4 Å of the sum of their covalent radii but not across four-membered rings, and their means are over the atoms. The mean bond length averages each kind of bond's median. The formation energy is from the elements' crystals and molecules, whose runs had their own cutoff and k-meshes, with no correction. The electrons' responses are plain r²SCAN's. The spectrum is of independent electrons on a finer mesh, with the empty bands raised by HSE06's shift. Tauc's line is fitted where α is 100,000 to 400,000 per cm. The index is at 1550 nm, from that spectrum alone. The index leaves out the defects' absorption, below the Tauc gap or under 0.25 eV in r²SCAN. A nearly gapless cell's index can be a fifth from the others'.", "check_against_measurements": {"summary": "Against measurements on chalcogenide films and glasses, this method's mean error, and its root-mean-square error in a change, were: density 3% low and 4% (32 cases, and 1 with no value); Young's modulus 14% low and 20% (32 cases); index 7% high and 11% (18 cases); dielectric constant κ 4% high and 24% (8 cases, and 2 with no value); Tauc gap 22% low and 29% (27 cases). Over amorphous materials of all sorts, they were 1% high and 2% for 50 bond lengths, and 1% high and 13% for 53 coordination numbers. Between like materials the Tauc gap did no better than predicting no change. There were too few cases to judge dielectric constant κ. No formation energy or thermal conductivity was compared.", "properties": {"density": {"bar": "met", "least_change_taken_as_resolved": "10%"}, "Young's modulus": {"bar": "missed, with an error in a change of 20%, against a bar of 13% and 44% for predicting no change", "least_change_taken_as_resolved": "22%"}, "refractive index": {"bar": "missed, with an error in a change of 11%, against a bar of 3.5% and 22% for predicting no change", "least_change_taken_as_resolved": "13%"}, "mean bond length": {"bar": "missed, with an error in a change of 2.7% among films, against a bar of 2% and 22% for predicting no change", "least_change_taken_as_resolved": "4%"}, "mean coordination number": {"bar": "missed, with an error in a change of 13% (15% among films), against a bar of 10% and 69% for predicting no change", "least_change_taken_as_resolved": "17%"}}, "failed": {"Tauc gap, between like materials": "an error in a change of 29%, against a bar of 9% and 24% for predicting no change"}}, "atoms_in_the_cell": {"As": 20, "Ge": 10, "Se": 51, "Te": 21}, "density_g_per_cm3": 4.591, "youngs_modulus_gpa": 14.869, "mean_coordination": 2.392, "mean_bond_length_angstrom": 2.472, "formation_energy_ev_per_atom": -0.048, "static_dielectric_constant": 11.647, "refractive_index": 2.974, "tauc_gap_ev": 1.241, "bulk_modulus_gpa": 12.652, "shear_modulus_gpa": 5.701, "electronic_dielectric_constant": 8.315, "hse06_gap_between_levels_at_gamma_ev": 1.292, "failures": [], "structure_from_the_learned_potential": {"cubic_cell_side_angstrom": 14.73, "positions_angstrom": {"As": [[3.893, 0.2, 12.447], [14.404, 5.624, 8.563], [12.991, 1.11, 2.637], [8.444, 8.199, 9.792], [8.507, 0.118, 3.279], [13.873, 13.293, 4.952], [6.614, 8.045, 3.291], [3.831, 14.141, 0.104], [11.823, 0.036, 7.082], [1.844, 13.161, 9.64], [9.028, 9.619, 13.008], [4.202, 13.496, 7.201], [10.807, 6.219, 9.524], [1.6, 5.863, 10.201], [0.806, 3.46, 7.998], [12.796, 0.076, 12.813], [1.755, 11.124, 12.771], [12.986, 6.511, 3.838], [7.979, 2.072, 6.924], [13.144, 11.45, 8.737]], "Ge": [[13.138, 9.356, 5.843], [9.871, 1.735, 12.45], [3.887, 7.441, 7.774], [13.535, 7.924, 0.488], [8.628, 3.914, 9.998], [6.087, 2.313, 4.35], [1.881, 7.584, 13.741], [10.224, 14.399, 0.652], [6.768, 7.998, 6.819], [6.383, 2.233, 12.194]], "Se": [[3.397, 12.075, 11.258], [0.234, 1.995, 9.8], [5.543, 1.953, 6.626], [6.288, 3.548, 10.2], [3.28, 9.531, 13.744], [10.546, 11.041, 14.198], [0.927, 7.012, 1.118], [9.303, 4.995, 8.015], [0.227, 7.968, 12.048], [6.114, 0.468, 2.879], [7.124, 6.489, 5.041], [8.615, 14.483, 6.679], [5.909, 12.29, 8.434], [0.229, 14.627, 3.215], [4.944, 4.114, 3.294], [5.442, 12.365, 14.706], [14.264, 14.607, 6.956], [13.986, 10.256, 0.343], [8.183, 3.03, 13.517], [5.974, 6.569, 8.583], [12.032, 2.367, 13.138], [11.592, 14.134, 4.75], [2.916, 4.32, 8.824], [14.207, 9.796, 3.735], [9.684, 5.414, 11.521], [9.661, 14.172, 13.034], [4.776, 9.337, 6.645], [7.46, 11.18, 12.102], [11.869, 11.201, 6.702], [12.677, 14.59, 10.352], [6.298, 14.582, 12.032], [9.736, 1.811, 10.063], [8.82, 12.916, 1.823], [11.655, 7.524, 5.591], [2.739, 5.966, 6.28], [10.266, 9.274, 10.956], [2.416, 11.908, 7.646], [3.213, 5.781, 12.973], [3.259, 0.241, 8.883], [11.76, 7.439, 1.989], [12.719, 4.79, 10.039], [9.61, 1.663, 1.766], [0.202, 8.997, 7.343], [11.706, 4.463, 3.742], [11.657, 2.467, 7.068], [8.347, 2.993, 4.707], [14.164, 2.982, 1.49], [2.549, 8.054, 9.61], [12.526, 13.997, 1.026], [8.19, 9.819, 3.736], [4.329, 2.518, 13.273]], "Te": [[0.744, 0.702, 13.114], [7.468, 14.189, 9.026], [13.291, 3.082, 5.206], [11.245, 12.397, 10.323], [12.773, 11.046, 12.9], [8.098, 6.6, 1.677], [8.794, 9.427, 7.495], [1.807, 2.239, 1.03], [2.881, 7.215, 4.03], [13.245, 8.89, 9.293], [6.43, 11.676, 4.065], [4.662, 11.105, 2.061], [1.555, 12.818, 0.095], [0.651, 3.301, 11.96], [12.947, 6.728, 12.993], [4.837, 5.702, 0.196], [1.903, 9.72, 4.561], [2.446, 3.437, 3.652], [6.874, 7.473, 14.106], [6.258, 9.272, 10.915], [2.529, 1.514, 5.497]]}}, "structure_relaxed_by_dft": {"cubic_cell_side_angstrom": 14.783, "positions_angstrom": {"As": [[3.932, 0.162, 12.304], [14.467, 5.646, 8.621], [13.205, 1.005, 2.675], [8.182, 8.012, 10.141], [8.556, 0.398, 3.284], [13.959, 13.31, 5.081], [6.777, 8.317, 3.376], [3.898, 14.069, 14.693], [11.965, 0.172, 7.194], [1.943, 13.139, 9.555], [8.659, 9.847, 13.183], [4.267, 13.485, 7.064], [10.931, 6.191, 9.781], [1.682, 5.866, 10.161], [0.769, 3.429, 7.971], [12.907, 14.731, 12.87], [1.726, 11.118, 12.665], [13.012, 6.584, 3.847], [8.083, 2.077, 6.991], [13.05, 11.446, 8.767]], "Ge": [[13.052, 9.431, 5.847], [9.975, 1.627, 12.523], [3.931, 7.429, 7.651], [13.498, 7.938, 0.444], [8.741, 3.827, 10.095], [6.244, 2.607, 4.387], [1.771, 7.52, 13.752], [10.384, 14.483, 0.714], [6.931, 7.901, 6.862], [6.474, 2.188, 12.206]], "Se": [[3.455, 12.061, 11.248], [0.259, 1.907, 9.773], [5.669, 1.942, 6.605], [6.395, 3.546, 10.252], [3.182, 9.465, 13.696], [10.423, 11.016, 14.378], [0.817, 7.019, 1.108], [9.429, 5.032, 8.19], [0.137, 7.938, 12.037], [6.241, 0.969, 2.672], [7.634, 6.704, 4.931], [8.79, 14.561, 6.654], [6.025, 12.295, 8.243], [0.343, 14.526, 3.313], [5.05, 4.58, 3.776], [5.446, 12.231, 14.614], [14.395, 14.619, 7.075], [13.949, 10.269, 0.298], [8.277, 2.923, 13.581], [5.936, 6.289, 8.32], [12.146, 2.248, 13.21], [11.713, 14.262, 4.889], [2.895, 4.322, 8.68], [13.959, 9.917, 3.684], [9.803, 5.205, 11.716], [9.704, 14.16, 13.182], [4.973, 9.267, 6.557], [7.478, 11.433, 11.766], [11.739, 11.234, 6.732], [12.752, 14.488, 10.416], [6.327, 14.602, 11.922], [9.784, 1.673, 10.137], [8.86, 13.163, 1.939], [11.643, 7.525, 5.621], [2.452, 6.28, 6.146], [10.013, 8.987, 11.397], [2.495, 11.879, 7.566], [3.09, 5.644, 13.139], [3.399, 0.144, 8.83], [11.747, 7.482, 1.995], [12.855, 4.756, 10.158], [9.953, 1.761, 1.813], [0.106, 9.118, 7.338], [11.875, 4.459, 3.664], [11.901, 2.608, 7.111], [8.51, 3.173, 4.836], [14.432, 2.904, 1.598], [2.691, 8.043, 9.586], [12.697, 14.011, 0.998], [8.209, 10.194, 3.864], [4.404, 2.443, 13.247]], "Te": [[0.745, 0.723, 13.145], [7.551, 14.202, 8.924], [13.468, 3.15, 5.175], [11.185, 12.405, 10.368], [12.59, 11.022, 12.995], [8.097, 7.092, 1.447], [8.853, 9.252, 7.925], [1.997, 2.138, 1.062], [2.699, 7.581, 3.974], [13.219, 8.884, 9.27], [6.339, 11.961, 4.075], [4.671, 11.216, 2.053], [1.591, 12.768, 14.738], [0.791, 3.228, 11.898], [12.937, 6.681, 13.026], [4.251, 5.297, 0.621], [1.636, 10.055, 4.39], [2.612, 3.544, 3.647], [6.064, 7.228, 14.448], [6.132, 9.421, 11.067], [2.557, 1.751, 5.61]]}}, "run_times": ["melt and quench on a learned NEP in LAMMPS, and an anneal on PET-MAD-S 1.6, 6 runs (98 to 102 atoms): 708 to 998 s each on 4 vCPUs (AMD EPYC, Intel Xeon).", "r²SCAN+rVV10 relaxation in VASP, 6 runs (98 to 102 atoms): 731 to 2,361 s each on 16 vCPUs (AMD EPYC, Intel Xeon).", "r²SCAN response to a field in VASP, 4 runs (98 to 102 atoms): 1,142 to 2,662 s each on 16 vCPUs (AMD EPYC, Intel Xeon).", "r²SCAN+rVV10 force constants in VASP, 4 runs (98 to 102 atoms): 395 to 820 s each on 16 vCPUs (AMD EPYC, Intel Xeon).", "r²SCAN+rVV10 elastic constants in VASP, 6 runs (98 to 102 atoms): 688 to 2,914 s each on 16 vCPUs (AMD EPYC, Intel Xeon).", "HSE06 levels in VASP, 4 runs (98 to 102 atoms): 161 to 233 s each on 16 vCPUs (AMD EPYC, Intel Xeon).", "r²SCAN optical spectrum in VASP, 4 runs (98 to 102 atoms): 484 to 1,137 s each on 16 vCPUs (AMD EPYC, Intel Xeon)."]}